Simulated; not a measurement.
{"formula": "Nb7Co6", "space_group": "R-3m", "property": "relaxed structure and formation energy", "method": {"name": "r²SCAN", "program": "dft", "known_error": "On magnetic metals in our tests, it missed measured formation enthalpies by 0.08 eV per atom and volumes by 2% on average."}, "notes": ["A learned potential took the relaxation's first steps, and DFT finished it. No distortion of lower symmetry was looked for, except any that an order of spins or orbitals brings, so the crystal may be unstable against one.", "The hull is built from a list of measured and predicted phases of these elements, in the same method. Most of those were relaxed by a learned potential and then loosely by DFT, which in a few left the potential's cell as it was.", "In our tests the cohesive energies of 22 transition metals missed by 0.4 eV per atom on average, and a compound carries its elements' errors in proportion.", "The states at the Fermi level are averaged over about 0.1 eV.", "A label such as Nb1 counts that element's sites, in the structure's order.", "The formation energy is relative to bcc Nb and ferromagnetic fcc Co (lower in r²SCAN than its usual form).", "Our list of phases has no other structure of this formula, so none was compared.", "r²SCAN puts the magnetic metals Cr, Fe and Co too low in energy beside many of their compounds, so one that has been made can seem unstable, most of all where that element is among its competing phases. In our tests, the formation energies of CoSb, Co₂P, Zr₂Co, HfCo₂, FeGe, FeSi and Cr₃Si lay about 0.1 to 0.2 eV per atom above measured ones, but those of Pt's alloys with Cr or Fe (CrPt₃, FePt, FePt₃ and Fe₃Pt) lay about as far below.", "r²SCAN can give a metal moments that are too large, or that the real one lacks, and can choose the wrong order."], "caution": "Some of these results are doubtful; see the notes after them.", "structure": {"cell": {"a": 4.969, "c": 26.214}, "sites": [["Nb", "3a", 0, 0, 0], ["Nb", "6c", 0, 0, 0.1654], ["Nb", "6c", 0, 0, 0.3464], ["Nb", "6c", 0, 0, 0.4505], ["Co", "18h", 0.1626, 0.8374, 0.7452]], "relaxed_in": "r²SCAN", "before_relaxation": {"source": "a calculated one from the Materials Project", "space_group": "R-3m", "cell": {"a": 4.976, "c": 26.12}, "sites": [["Nb", "3a", 0, 0, 0], ["Nb", "6c", 0, 0, 0.1666], ["Nb", "6c", 0, 0, 0.3474], ["Nb", "6c", 0, 0, 0.4504], ["Co", "18h", 0.162, 0.838, 0.7446]]}}, "values": {"formation_energy_eV_per_atom": -0.079, "energy_above_hull_meV_per_atom": 41, "cohesive_energy_eV_per_atom": 5.72, "band_gap_eV": 0.0, "states_at_fermi_level_per_eV_per_atom": 0.94, "unenhanced_sommerfeld_coefficient_mJ_per_K2_per_mol_of_atoms": 2.21, "density_g_per_cm3": 8.92, "volume_Å3_per_atom": 14.37, "magnetic_order": "antiferromagnetic", "kind_of_order_is_decided_in_this_method": true, "net_moment_μB_per_formula_unit": 0.0, "dimensions_of_bonding": 3, "is_polar": false, "nearest_neighbours_Å": {"Co–Co": 2.42, "Nb–Co": 2.53, "Nb–Nb": 2.59}, "neighbours": {"Nb1": "6 Co at 2.53 Å and 6 Nb at 2.89 Å [icosahedron]", "Nb2": "6 Co (3 at 2.71 and 3 at 2.73 Å) and 9 Nb (3 at 2.87, 3 at 3.13 and 3 at 3.16 Å)", "Nb3": "7 Nb (1 at 2.73, 3 at 2.89 and 3 at 2.95 Å) and 9 Co (3 at 2.78 and 6 at 3.02 Å)", "Nb4": "8 Nb (2 at 2.59 to 2.73 and 6 at 3.13 to 3.16 Å) and 6 Co at 2.68 Å", "Co": "4 Co (2 at 2.42 and 2 at 2.54 Å) and 8 Nb at 2.53 to 3.02 Å [icosahedron]"}, "lowest_mixture_of_other_formulas": [{"formula": "NbCo", "space_group": "Pm-3m", "share_of_atoms": 0.769, "formation_energy_eV_per_atom": -0.127, "structure_is_from": "the Materials Project"}, {"formula": "Nb2Co", "space_group": "I4/mcm", "share_of_atoms": 0.231, "formation_energy_eV_per_atom": -0.094, "structure_is_by_analogy": true}], "energy_above_that_mixture_meV_per_atom": 41}, "notes_on_the_results": {"notes": ["The relaxed crystal is itself among the listed phases, one from the Materials Project, and the Materials Project or the COD lists a sample in its space group.", "In its magnetic order, a distortion strains the crystal by up to 1.7% and shifts atoms by up to 0.01 Å, which is averaged out in the structure that is given."]}, "run_times": {"relaxation_and_ground_state": ["r²SCAN single point, 4 runs (13 atoms): from 9 s (256 k-points, light settings) to 2.0 min (256 k-points, spin-polarised, light settings) on 4 vCPUs, summing to 4.2 min.", "r²SCAN single point, 22 runs (spin-polarised): from 22 s to 6.5 min (both of those: 13 atoms, 256 k-points, light settings) on 16 vCPUs, summing to 39 min.", "r²SCAN relaxation, 7 runs: from 33 s (13 atoms, 242 k-points, 9 steps) to 9.0 min (13 atoms, 242 k-points, spin-polarised, 8 steps) on 16 vCPUs, summing to 34 min.", "r²SCAN single point with band energies (13 atoms, 500 k-points, bands at 339 k-points, spin-polarised): 3.3 min on 16 vCPUs (AMD EPYC).", "Together these used 20 vCPU-hours."]}}